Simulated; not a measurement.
{"formula": "BaSrZnO3", "space_group": "Cmcm", "property": "Bader charges", "method": {"name": "r²SCAN, with Bader's analysis of the density", "program": "our DFT code", "known_error": "In our tests on over 100 crystals, our DFT code's and VASP's mean charges of an element differed by 0.01 e in the median, and by about 0.3 e at most, in perchlorates, where our DFT code's match a calculation with all the electrons."}, "notes": ["A Bader charge is not an oxidation state: in a salt it's usually smaller, and in an alloy it also counts how the atoms share the space.", "Our own script averages the atoms' charges, and gives any maximum of the density on a bond between two like atoms of a non-metal or metalloid to those atoms.", "The remaining notes are on the crystal's structure and ground state.", "The gap in r²SCAN is typically 20 to 30% too narrow, by our tests."], "values": {"mean_charges_e": {"Ba": 1.54, "Sr": 1.55, "Zn": 1.12, "O": -1.4}, "mean_basin_volumes_Å3": {"Ba": 25.9, "Sr": 17.1, "Zn": 10.9, "O": 17.7}}, "structure": {"cell": {"a": 3.561, "b": 11.847, "c": 10.128}, "sites": [["Ba", "4c", 0, 0.242, 0.25], ["Sr", "4a", 0, 0, 0], ["Zn", "4c", 0, 0.517, 0.25], ["O", "4c", 0, 0.9285, 0.25], ["O", "8f", 0, 0.3805, 0.6009]], "relaxed_in": "r²SCAN", "starting_structure": "a calculated one from the Alexandria database"}, "ground_state": {"method": "r²SCAN", "program": "our DFT code", "energy_above_hull_meV_per_atom": 88, "magnetic_order": "none"}, "run_times": {"this_property": ["Our DFT code, r²SCAN single point with Bader charges (12 atoms, 192 k-points): 22 s on 4 vCPUs (AMD EPYC)."]}}